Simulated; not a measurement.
{"formula": "TlScSnTe3", "space_group": "P2_1/m", "property": "Bader charges", "method": {"name": "r²SCAN+rVV10, with Bader's analysis of the density", "program": "our DFT code", "known_error": "In our tests on over 100 crystals, our DFT code's and VASP's mean charges of an element differed by 0.01 e in the median, and by about 0.3 e at most, in perchlorates, where our DFT code's match a calculation with all the electrons."}, "notes": ["Sites are numbered by element in the order of the structure's list, and are given only where an element's atoms differ by 0.05 e or more.", "A Bader charge is not an oxidation state: in a salt it's usually smaller, and in an alloy it also counts how the atoms share the space.", "Our own script averages the atoms' charges, and gives any maximum of the density on a bond between two like atoms of a non-metal or metalloid to those atoms.", "The values leave out spin–orbit coupling.", "The remaining notes are on the crystal's structure and ground state.", "The ground state's two gaps alone don't show whether spin–orbit coupling has inverted the bands.", "With spin–orbit coupling a gap in r²SCAN+rVV10 is usually too narrow, unless the bands are inverted, so it needn't be nearer the real one than the gap without."], "caution": "The crystal's structure or ground state is in some doubt; see the notes after the results.", "values": {"mean_charges_e": {"Tl": 0.51, "Sc": 1.69, "Sn": 0.51, "Te": -0.9}, "charges_of_unlike_sites_e": {"Te1": -0.94, "Te2": -1.08, "Te3": -0.69}, "mean_basin_volumes_Å3": {"Tl": 31.9, "Sc": 12.0, "Sn": 26.1, "Te": 41.3}}, "structure": {"cell": {"a": 9.497, "b": 4.26, "c": 9.804, "beta": 102.12}, "sites": [["Tl", "2e", 0.1761, 0.25, 0.2017], ["Sc", "2e", 0.6388, 0.25, 0.1559], ["Sn", "2e", 0.1288, 0.25, 0.5394], ["Te", "2e", 0.1374, 0.25, 0.8362], ["Te", "2e", 0.5749, 0.25, 0.8548], ["Te", "2e", 0.6613, 0.25, 0.4605]], "relaxed_in": "r²SCAN+rVV10", "starting_structure": "a calculated one from the Alexandria database"}, "ground_state": {"method": "r²SCAN+rVV10", "program": "our DFT code", "energy_above_hull_meV_per_atom": 31, "magnetic_order": "none"}, "notes_on_the_results": {"notes": ["The remaining notes are on the crystal's structure and ground state.", "In r²SCAN+rVV10, a gap as narrow as this crystal's is often half the real one, or less."]}, "run_times": {"this_property": ["Our DFT code, r²SCAN+rVV10 single point with Bader charges (12 atoms, 100 k-points): 19 s on 16 vCPUs (Intel Xeon)."]}}